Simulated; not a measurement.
{"formula": "Ta3Sn", "space_group": "Pm-3n", "property": "core-level binding energy in X-ray photoemission", "of": {"line": "Ta 4f7/2"}, "method": {"name": "HSE06 without the valence electrons' spin–orbit coupling, with a core electron lifted to the Fermi level on one atom in a supercell of 32 atoms, and the valence electrons relaxed (ΔSCF)", "program": "dft", "known_error": "In our tests without moments, this calculation in HSE06 put 15 measured lines of elements past Ti too low by 0.4 to 2.8 eV, so only differences between one element's crystals should be set against measurements."}, "notes": ["By the DFT code's own estimate, its PAW data for the atom with the hole could move these energies by up to 0.25 eV.", "The energies are the calculation's own, with no measured line to set their scale. In the supercell, the DFT code's search for a lower state of the electrons was off. Satellites, vibrations and surfaces are left out."], "structure": {"cell": {"a": 5.293}, "sites": [["Ta", "6c", 0.25, 0, 0.5], ["Sn", "2a", 0, 0, 0]], "relaxed_in": "r²SCAN", "starting_structure": "a measured one from the Crystallography Open Database"}, "values": {"binding_energy_from_the_fermi_level_eV": 21.78, "counted_from": "the Fermi level"}, "ground_state": {"method": "r²SCAN", "program": "dft", "energy_above_hull_meV_per_atom": 0, "magnetic_order": "none"}, "notes_on_the_results": {"notes": ["The same calculation in plain r²SCAN gives 22.48 eV. Part of that difference is the core's own, and alike in all of the element's crystals."]}, "run_times": {"this_property": ["HSE06 single point (8 atoms, 256 k-points): 31 s on 16 vCPUs (AMD EPYC).", "HSE06 ΔSCF core-level binding energy from a ground state and a spin-polarised core-hole run (32 atoms, 4×4×4 k-mesh): 16 min on 32 vCPUs (AMD EPYC).", "r²SCAN single point (8 atoms, 256 k-points): 4 s on 4 vCPUs (AMD EPYC).", "r²SCAN ΔSCF core-level binding energy from a ground state and a spin-polarised core-hole run (32 atoms, 4×4×4 k-mesh): 49 s on 16 vCPUs (AMD EPYC).", "Together these used 9.1 vCPU-hours."]}}